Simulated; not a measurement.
{"formula": "BaCu2GeSeS3", "space_group": "P1", "property": "effective masses", "method": {"name": "r²SCAN without spin–orbit coupling or phonons, as the bare bands' conductivity masses, averaged over each edge's carriers at 300 K", "program": "The DFT code and BoltzTraP2 26.3.1"}, "notes": ["A carrier's mass is the harmonic mean over directions.", "The distance to the next band is the least at one k-point, among the states within 0.1 eV of the edge.", "Coordinates of k are in the reciprocal axes of the conventional cell.", "The remaining notes are on the crystal's structure and ground state.", "r²SCAN puts Cu's and Ag's filled d levels too high, so such a compound's gap is typically 0.6 to 1.1 eV too narrow, and can close."], "caution": "Some of these results are doubtful; see the notes after them.", "structure": {"cell": {"a": 6.283, "b": 6.287, "c": 6.332, "alpha": 60.86, "beta": 80.69, "gamma": 61.14}, "sites": [["Ba", "1a", 0, 0, 0], ["Cu", "1a", 0.3333, 0.4901, 0.6599], ["Cu", "1a", 0.6691, 0.4962, 0.3522], ["Ge", "1a", 0.5043, 0.9819, 0.513], ["Se", "1a", 0.4884, 0.3818, 0.1643], ["S", "1a", 0.1747, 0.9377, 0.5024], ["S", "1a", 0.5076, 0.0394, 0.8345], ["S", "1a", 0.8398, 0.6135, 0.5195]], "relaxed_in": "r²SCAN", "starting_structure": "a calculated one from the Open Quantum Materials Database"}, "values": {"electron_mass_mₑ": 0.46, "electron_masses_by_direction_mₑ": {"at 8° from [10−1]": 0.37, "at 8° from b": 0.44, "at 11° from [1−11]": 0.66}, "electron_density_of_states_mass_mₑ": 0.46, "effective_density_of_conduction_states_at_300_K_per_cm3": 8e+18, "conduction_bottom_at": "zone-boundary point k = (0.5, 0, −0.5)", "distance_to_the_next_conduction_band_eV": 1.71, "hole_mass_mₑ": 0.7, "hole_masses_by_direction_mₑ": {"at 9° from [1−11]": 0.49, "at 10° from [10−1]": 0.72, "at 7° from b": 1.2}, "hole_density_of_states_mass_mₑ": 0.72, "effective_density_of_valence_states_at_300_K_per_cm3": 1.5e+19, "valence_top_at": "zone-boundary point k = (0.5, 0, −0.5)", "distance_to_the_next_valence_band_eV": 1.21}, "ground_state": {"method": "r²SCAN", "program": "dft", "energy_above_hull_meV_per_atom": 49, "magnetic_order": "none"}, "notes_on_the_results": {"notes": ["The gap of these bands, 0.80 eV, is well under HSE06's with spin–orbit coupling, 1.60, so their edges may be other states than the real ones, or have other shapes."], "on_the_method": {"known_error": "These bands' gap is far from HSE06's, which our tests don't cover, and a light band's mass can then be off by a factor of two or more."}}, "run_times": {"this_property": ["r²SCAN single point with band energies, 5 runs (8 atoms, 5×5×5 k-mesh): from 15 s (bands at 265 k-points) to 43 s (bands at 172 k-points) on 16 vCPUs, summing to 2.1 min.", "BoltzTraP2, band interpolation and Boltzmann transport (8 atoms, 2 bands, 659 irreducible k-points): 10 s on 4 vCPUs (AMD EPYC).", "Together these used 34 vCPU-minutes."]}}